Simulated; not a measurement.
{"formula": "TbBi2O4Br", "space_group": "P4/mmm", "property": "point defect", "of": {"defect": "N on O's site"}, "method": {"name": "HSE06 supercell at one k-point, with the atoms held where r²SCAN left them after a search in PBEsol, and corrected for its size", "program": "VASP 6.6.1, with our DFT code for the band gap and the permittivities, and pydefect 0.10.1 for the correction"}, "notes": ["Charges from +3 to −1 were calculated, in a supercell of 64 atoms whose images lie 11.0 Å apart. There, at one mean-value k-point, away from Γ, VASP relaxed 16 defect structures with PBEsol, and then, with r²SCAN, the best at each charge that the defect held. A relaxation stops, often at its first step in the second functional, once it is predicted to gain under 4 meV more in the first or 8 meV in the second, and that gain is counted. One that runs out of steps may have up to 50 meV left. The size correction (after Kumagai and Oba) uses a static permittivity of 16 to 28 by axis.", "A real Tb ion may take a hole itself, and turn tetravalent, so a state or level that has holes on other atoms may not be real.", "Each charge's spin was chosen at a k-point that splits degenerate levels, and in PBEsol unless another came close there, so a higher one may be the true one. Only the nearest neighbours are listed, so longer bonds may be left out.", "The remaining notes are on the crystal's structure and ground state.", "Tb is calculated as trivalent, with its 4f electrons held in the core, so their moment and levels are left out. Its PAW file is pslibrary's, regenerated with an added f projector that was set by agreement with VASP.", "Tb's filled 4f level can really lie above the anions' bands, and narrow the gap greatly.", "The gap in r²SCAN is typically 20 to 30% too narrow, by our tests.", "With spin–orbit coupling a gap in r²SCAN is usually too narrow, so it needn't be nearer the real one than the gap without.", "The ground state's values with spin–orbit coupling are our DFT code's without it, plus the changes that VASP finds in r²SCAN, since our DFT code can't add it with our PAW files that hold 4f electrons in the core."], "caution": "Some of these results are doubtful; see the notes after them.", "values": {"host_band_gap_eV": 2.27, "stable_charges": null, "transition_levels": [{"charges": "+3/+2", "above_valence_band_eV": 0.96, "below_conduction_band_eV": 1.31}, {"charges": "+2/-1", "above_valence_band_eV": null, "below_conduction_band_eV": null}]}, "structure": {"cell": {"a": 3.886, "c": 9.265}, "sites": [["Tb", "1a", 0, 0, 0], ["Bi", "2h", 0.5, 0.5, 0.2683], ["O", "4i", 0, 0.5, 0.1497], ["Br", "1b", 0, 0, 0.5]], "relaxed_in": "r²SCAN", "starting_structure": "a measured one from the Crystallography Open Database"}, "ground_state": {"method": "r²SCAN", "program": "our DFT code", "energy_above_hull_meV_per_atom": 0, "magnetic_order_without_4f_moments": "none"}, "notes_on_the_results": {"notes": ["VASP then ran HSE06 on five of the defect's structures and on the perfect cell, with the atoms held. Those are the states that were stable in r²SCAN or might become so, and the hybrid hasn't tested any other charge. The valence-band top is the perfect cell's highest level, moved by r²SCAN's step from its k-point to the true top, and the gap of 2.3 eV is HSE06's by our DFT code. These values leave out spin–orbit coupling, which narrows the ground state's gap by 0.18 eV. The 4f electrons of Tb are held in the core, so any band edge, level or trapping that they would bring is left out.", "The study in r²SCAN has these doubts. The closed shell at a charge of +1 came out unstable beside a stable open one, from whose structure it wasn't started. So a lower form or spin of it may have been missed, and its energy and levels aren't settled. That charge may be the lowest in mid-gap, so the energy there isn't settled. The hybrid ran only on its structures, so a level beside a charge of +1 isn't settled here either.", "As the Fermi level rises through the gap, the defect's charge seems to go from +3 to +2, then −1. (+3/+2) lies 0.96 eV above the valence-band top and 1.31 eV below the conduction-band bottom. (+2/−1) isn't settled, and came out 1.27 eV above the valence-band top and 1.00 eV below the conduction-band bottom. It takes more than one electron at once (negative U), and there the charge +1 lies 0.34 eV higher and 0 lies 0.10 eV higher.", "Counting from the valence-band top, the study from r²SCAN's energies, in the same gap, has (+3/+2) at 0.93 eV; (+2/0) at 1.12 eV; (0/−1) at 1.26 eV. Not all of that study's levels are settled.", "At a charge of −1, it has 2 Bi at 2.16 Å and 2 Tb at 2.35 Å, where O had 2 Bi at 2.23 Å and 2 Tb at 2.39 Å. At a charge of +2, with one unpaired electron and 63% of the atoms' spin on one N, it has 1 O at 1.35 Å, 1 Bi at 2.21 Å and 1 Tb at 2.37 Å, where O had 2 Bi at 2.23 Å and 2 Tb at 2.39 Å (of which 1 Tb is now 3.65 Å away and 1 Bi is now 3.56 Å away), and lies 1.5 Å off the site. At a charge of +3, with two unpaired electrons and 83% of the atoms' spin on one N and one O, it has 1 O at 1.27 Å, 1 Bi at 2.34 Å and 1 Tb at 2.52 Å, where O had 2 Bi at 2.23 Å and 2 Tb at 2.39 Å (of which 1 Tb is now 3.72 Å away and 1 Bi is now 3.49 Å away), and lies 1.5 Å off the site, and one Bi atom has moved 0.8 Å away from the defect's site.", "At a charge of +3, HSE06 leaves a force of 1.1 eV/Å, net of any in the perfect cell, on an atom, so that state might gain up to some tenths of an eV by relaxing.", "The remaining notes are on the crystal's structure and ground state.", "The ground state's band edges weren't searched for again with spin–orbit coupling, so its gap with that may be too wide."], "on_the_method": {"known_error": "Only two deep acceptors' levels were checked, which were 0.06 and 0.13 eV deeper than measured."}}, "run_times": {"this_property": ["Our DFT code, r²SCAN single point, 2 runs (8 atoms): 11 s (72 k-points) and 13 s (256 k-points) on 4 vCPUs (Intel Xeon).", "Our DFT code, HSE06 single point with band energies (8 atoms, 72 k-points, bands at 2 k-points): 33 s on 16 vCPUs (Intel Xeon).", "Our DFT code, r²SCAN single point with band energies (8 atoms, 128 k-points, bands at 4 k-points): 14 s on 4 vCPUs (Intel Xeon).", "Our DFT code, r²SCAN DFPT Γ-point phonons, permittivity and Born charges with their ground state (8 atoms, 100 k-points, 400-point k-mesh for the field's response in a reduced basis, 1,176-point k-mesh for the sum of the electric susceptibility): 80 s on 16 vCPUs (AMD EPYC).", "pydefect, finite-size charge corrections, 21 runs: 1 to 3 s each on 4 vCPUs (AMD EPYC), summing to 42 s.", "Its runs, timed or not, include those on the perfect crystal, and the semilocal search for the defect's structures."]}}